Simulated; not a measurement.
{"formula": "Li4Hf3S8", "space_group": "R-3m", "property": "relaxed structure and formation energy", "method": {"name": "r²SCAN", "program": "dft", "known_error": "On compounds other than oxides and halides in our tests, it missed measured formation enthalpies by 0.06 eV per atom and volumes by 1.6% on average. Its competing phases and elements may have used any of our builds. Put on one zero, their energies agreed within 0.13 meV per atom in nine of ten, but about one magnetic run in fifty ended in another state."}, "notes": ["A learned potential took the relaxation's first steps, and DFT finished it. No distortion of lower symmetry was looked for, except any that an order of spins or orbitals brings, so the crystal may be unstable against one.", "The values with spin–orbit coupling rest on a further run, with no atom moved. All the others leave it out.", "The hull is built from a list of measured and predicted phases of these elements, in the same method. Most of those were relaxed by a learned potential and then loosely by DFT, which in a few left the potential's cell as it was.", "In our tests the cohesive energies of 22 transition metals missed by 0.4 eV per atom on average, and a compound carries its elements' errors in proportion.", "A label such as Li1 counts that element's sites, in the structure's order.", "The formation energy is relative to bcc Li, hcp Hf and orthorhombic S₈.", "Our list of phases has no other structure of this formula, so none was compared.", "The gap in r²SCAN is typically 20 to 30% too narrow, by our tests."], "structure": {"cell": {"a": 7.355, "c": 19.292}, "sites": [["Li", "3a", 0, 0, 0], ["Li", "3b", 0, 0, 0.5], ["Li", "6c", 0, 0, 0.3653], ["Hf", "9d", 0.5, 0, 0.5], ["S", "6c", 0, 0, 0.2409], ["S", "18h", 0.1613, 0.8387, 0.0919]], "relaxed_in": "r²SCAN", "before_relaxation": {"source": "a calculated one from the Alexandria database", "space_group": "R-3m", "cell": {"a": 7.361, "c": 19.444}, "sites": [["Li", "3a", 0, 0, 0], ["Li", "3b", 0, 0, 0.5], ["Li", "6c", 0, 0, 0.3652], ["Hf", "9d", 0.5, 0, 0.5], ["S", "6c", 0, 0, 0.2409], ["S", "18h", 0.1612, 0.8388, 0.0921]]}}, "values": {"formation_energy_eV_per_atom": -1.719, "energy_above_hull_meV_per_atom": 33, "cohesive_energy_eV_per_atom": 4.99, "band_gap_eV": 1.63, "gap_is_direct": true, "least_direct_gap_eV": 1.63, "density_g_per_cm3": 4.52, "volume_Å3_per_atom": 20.08, "magnetic_order": "none", "formation_energy_with_spin_orbit_eV_per_atom": -1.717, "band_gap_with_spin_orbit_eV": 1.58, "least_direct_gap_with_spin_orbit_eV": 1.58, "dimensions_of_bonding": 3, "is_polar": false, "nearest_neighbours_Å": {"Li–S": 2.4, "Hf–S": 2.54, "Li–Li": 2.6}, "neighbours": {"Li1": "6 S at 2.71 Å [LiS₆ octahedron, angles 82 to 98°]", "Li2": "2 Li at 2.60 Å and 6 S at 2.62 Å [LiS₆ octahedron]", "Li3": "4 S (1 at 2.40 and 3 at 2.48 Å) and 1 Li at 2.60 Å [LiS₄ tetrahedron, angles 100 to 118°]", "Hf": "6 S (4 at 2.54 and 2 at 2.56 Å) [HfS₆ octahedron]", "S1": "1 Li at 2.40 Å and 3 Hf at 2.56 Å", "S2": "3 Li (1 at 2.48, 1 at 2.62 and 1 at 2.71 Å) and 2 Hf at 2.54 Å"}, "shortest_distances_of_other_pairs_Å": {"Li–Hf": 3.68, "Hf–Hf": 3.68}, "lowest_mixture_of_other_formulas": [{"formula": "Li2HfS3", "space_group": "C2/m", "share_of_atoms": 0.8, "formation_energy_eV_per_atom": -1.739, "structure_is_from": "Alexandria"}, {"formula": "HfS2", "space_group": "P-3m1", "share_of_atoms": 0.2, "formation_energy_eV_per_atom": -1.804, "structure_is_from": "the Materials Project"}], "energy_above_that_mixture_meV_per_atom": 33}, "notes_on_the_results": {"notes": ["Through its 6 S, Li1 shares edges with 6 Hf, and corners with 12 Li (Li–S–Li 111 to 173°). Through its 6 S, Li2 shares faces with 2 Li, edges with 6 Hf, and corners with 6 Li (Li–S–Li 173°). Through its 4 S, Li3 shares a face with 1 Li, and corners with 3 Li (Li–S–Li 111°) and 9 Hf. Through its 6 S, Hf shares edges with 4 Li and 4 Hf, and corners with 6 Li.", "The relaxed crystal is itself among the listed phases, one from Alexandria.", "No moments survive from a start with parallel spins.", "The band gap is direct, at Γ."]}, "run_times": {"relaxation_and_ground_state": ["The learned potential PET-MAD, first guess at the structure, which DFT may not use (15 atoms): 26 s on 4 vCPUs (AMD EPYC).", "r²SCAN single point, 3 runs (15 atoms): from 9 s (5×5×5 k-mesh) to 15 s (3×3×3 k-mesh, spin-polarised) on 4 vCPUs, summing to 33 s.", "r²SCAN relaxation (15 atoms, 3×3×3 k-mesh, 5 steps): 15 s on 4 vCPUs (Intel Xeon).", "r²SCAN single point with band energies, 2 runs (15 atoms, 3×3×3 k-mesh): 5 s (bands at 3 k-points) and 10 s (bands at 32 k-points) on 4 vCPUs (AMD EPYC).", "r²SCAN+SOC single point with band energies (15 atoms, 25 k-points, bands at 8 k-points): 11 s on 16 vCPUs (Intel Xeon).", "Together these used 8.9 vCPU-minutes."]}}